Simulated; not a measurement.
{"formula": "Sr2Ir3CuGe4", "space_group": "P-4m2", "property": "optical response and colour of a metal", "method": {"name": "r²SCAN", "program": "dft", "known_error": "In our tests on 21 metals, its reflectance near 633 nm missed the measured one by 4 percentage points in the median, but by 19 to 28 in copper, TiN and AuAl₂, and in an earlier test by 38 in VN."}, "notes": ["The spectrum is that of independent particles, without local fields or spin–orbit coupling. The free electrons' damping isn't calculated, but taken as 0.1 eV. The transitions between bands are smeared by 0.1 eV, and their lifetimes, which would smooth peaks and dips, are left out.", "A reflectance is a flat surface's at normal incidence, and the colour is that of its mirror reflection in daylight. They and ε are means over polarisations. The film is free-standing and has that mean ε, and the sunlight is AM1.5G. The sphere is far smaller than the wavelength, and a value for a range is a mean over photon energy.", "The lowest plasmon is taken as the first energy at which ε₁ rises through zero with an ε₂ under 2, or under 5 if that zero is sharp. The strongest peak of energy loss can lie far higher. Over 8 eV ε₁ often grazes zero, so the plasmon can be many eV wide, and another zero could have counted. Its energy hasn't been tested against measurement."], "structure": {"cell": {"a": 4.329, "c": 10.065}, "sites": [["Sr", "2g", 0, 0.5, 0.2507], ["Ir", "1a", 0, 0, 0], ["Ir", "2g", 0, 0.5, 0.6252], ["Cu", "1b", 0.5, 0.5, 0], ["Ge", "1c", 0.5, 0.5, 0.5], ["Ge", "1d", 0, 0, 0.5], ["Ge", "2g", 0, 0.5, 0.8742]], "relaxed_in": "r²SCAN", "starting_structure": "a calculated one from the Alexandria database"}, "values": {"unscreened_plasma_energy_of_free_electrons_eV": 3.96, "least_unscreened_plasma_energy_over_polarisations_eV": 2.32, "polarisation_of_plasmon_and_onset": "across c", "lowest_plasmon_eV": 15.3, "interband_onset_eV": null, "reflectance_percent": {"450 nm": 46, "550 nm": 52, "633 nm": 63, "650 nm": 65}, "permittivity_at_633_nm": {"ε1": -8.2, "ε2": 11}, "interband_ε2": {"0.5 eV": 91, "0.75 eV": 65, "1 eV": 41, "1.25 eV": 27, "1.5 eV": 22, "2 eV": 10, "3 eV": 7.1, "5 eV": 5.4}, "plasmonic_quality_−ε1/ε2_at_633_nm": 0.78, "colour_CIELAB": {"L*": 78, "a*": 3, "b*": 7, "C*": 8}, "sunlight_absorbed_by_an_opaque_piece_percent": 36, "daylight_through_a_10_nm_film_percent": 38, "width_of_hyperbolic_range_eV": 0.0, "absorption_of_a_small_sphere_in_water_um2_per_um3": {"400 to 700 nm": 27, "700 to 1350 nm": 4.6}, "mean_interband_ε2_from_800_to_2500_nm": 45}, "ground_state": {"method": "r²SCAN", "program": "dft", "energy_above_hull_meV_per_atom": 96, "magnetic_order": "none"}, "notes_on_the_results": {"notes": ["The free electrons' plasma energy is 3.96 eV (4.6 across c and 2.3 along c). The plasmon is given for light polarised across c, where the crystal conducts best. That polarisation's ε₁ first rises through zero at 2.88 eV, but with an ε₂ of 7.0 that is too damped to count as a plasmon. The lowest zero that is sharp, or has little loss, is the plasmon at 15.30 eV.", "For light polarised across c, the ε₂ of the transitions between bands is already over 1 at 0.3 eV, the lowest energy that is looked at, so no onset is given. A clear window, in which it stays under 1 just above the plasmon, is looked for only where the plasmon lies under 5 eV.", "At 633 nm, depending on the polarisation, it reflects 60% across c and 69% along c, a contrast of 9 points.", "Between 0.5 and 5 eV, a small sphere of it in water absorbs with its most prominent peak at 4.04 eV, where its cross-section for each volume is 53 μm² per μm³ and ε is −0.21 + 6.0i for the polarisation that absorbs most. The sphere's plasmon needs ε₁ near −3.5 and a small ε₂.", "From 7.52 eV to 8 eV, the highest that is looked at, ε₁ is negative for one polarisation and positive for another, and that is the widest of several such stretches. But to count as hyperbolic it has to be larger in size than ε₂ in both, and no such range is 0.05 eV wide. Within that stretch it comes nearest at 7.86 eV, where ε is −0.73 + 6.1i across c and 0.67 + 5.6i along c."]}, "run_times": {"this_property": ["r²SCAN single point with independent-particle optics (10 atoms, 294 k-points, 147-point k-mesh for the optics, 157 bands, k·p interpolation between the k-points): 92 s on 4 vCPUs (AMD EPYC)."]}}